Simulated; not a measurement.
{"formula": "Ag5Mn2Cl12", "space_group": "C2/m", "property": "magnetic ground state among collinear orders", "method": {"name": "r²SCAN+U (U = 1.7 eV on Mn)", "program": "dft", "known_error": "On oxides and halides with a U in our tests, it told rightly whether a magnet has a net moment or is an antiferromagnet in 158 of 184, missed measured ordered moments by 0.3 μB on average, and gave an order to 10 of 11 that really have none. Its competing phases and elements may have used any of our builds. Put on one zero, their energies agreed within 0.13 meV per atom in nine of ten, but about one magnetic run in fifty ended in another state."}, "notes": ["The moments are spins alone, and a site's is that within a sphere whose radius is about 0.4 of its atom's shortest bond.", "A label such as Ag2 counts that element's sites, in the structure's order.", "The polarisation is averaged over about 0.1 eV.", "Moments that are too large can reverse the polarisation's sign, as they do in iron."], "caution": "Some of these results are doubtful; see the notes after them.", "structure": {"cell": {"a": 14.008, "b": 7.178, "c": 9.12, "beta": 101}, "sites": [["Ag", "2a", 0, 0, 0], ["Ag", "4i", 0.285, 0, 0.7812], ["Ag", "4i", 0.3482, 0, 0.1629], ["Mn", "4h", 0, 0.2417, 0.5], ["Cl", "4i", 0.0458, 0, 0.3325], ["Cl", "4i", 0.4544, 0, 0.6616], ["Cl", "8j", 0.1291, 0.256, 0.0245], ["Cl", "8j", 0.1761, 0.2577, 0.6508]], "relaxed_in": "r²SCAN+U (U = 1.7 eV on Mn)", "starting_structure": "a calculated one from the Alexandria database"}, "values": {"magnetic_order": "ferrimagnetic", "kind_of_order_is_decided_in_this_method": true, "net_moment_μB_per_formula_unit": 7.96, "magnetisation_T": 0.21, "site_moments_μB": {"Ag2": -0.1, "Ag3": -0.27, "Mn": 4.41, "Cl2": 0.04, "Cl3": -0.1, "Cl4": -0.11}, "spin_polarisation_at_fermi_level_percent": 77, "list_of_orders": [{"order": "parallel spins on Mn with Ag3 opposed", "energy_meV_per_magnetic_atom": 0}, {"order": "spins opposed in none of the Mn–Mn pairs at 3.47 Å, all at 3.71 Å and half at 7.01 Å", "energy_meV_per_magnetic_atom": 10.1}, {"order": "spins opposed in all of the Mn–Mn pairs at 3.47 Å, none at 3.71 Å and half at 7.01 Å", "energy_meV_per_magnetic_atom": 13.3}, {"order": "spins opposed in none of the Mn–Mn pairs at 3.47 Å, none at 3.71 Å and all at 7.01 Å", "energy_meV_per_magnetic_atom": 17.8}]}, "ground_state": {"method": "r²SCAN+U", "program": "dft", "energy_above_hull_meV_per_atom": 28}, "notes_on_the_results": {"notes": ["By their coarse meshes of k-points, the list's energies can be several meV off.", "The crystal's relaxation moved far from the starting structure.", "This is the lowest state found from 15 collinear starts. The list's distances and energies, per Mn, are from rougher runs with fewer k-points, on the structure relaxed from parallel spins. With the full k-points, and relaxed only where that promised a gain, the best other state whose large spins aren't parallel lies 13.3 meV per Mn higher. The list leaves out further states, from +24 up.", "The electrons with a U may settle in several states, and this is the lowest that a search found in this cell.", "The crystal comes out as a metal with its U, which suits insulators: a U favours moments, and an order of charges or orbitals that would open a gap can be missed."]}}